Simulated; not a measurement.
{"formula": "Sc6Mg2Co", "space_group": "Amm2", "property": "a calculation that gave no result", "of": {"calculation": "magnetocrystalline anisotropy", "settings": {"functional": "r2SCAN", "self-consistent": false}}, "method": {"name": "magnetocrystalline anisotropy, for the crystal as relaxed in r²SCAN", "program": "dft"}, "notes": ["The remaining notes are on the crystal's structure and ground state.", "r²SCAN puts the magnetic metals Cr, Fe and Co too low in energy beside many of their compounds, so one that has been made can seem unstable, most of all where that element is among its competing phases.", "r²SCAN can give a metal moments that are too large, or that the real one lacks, and can choose the wrong order."], "caution": "The crystal's structure or ground state is in some doubt; see the notes after the results.", "structure": {"cell": {"a": 3.329, "b": 14.804, "c": 8.362}, "sites": [["Sc", "2a", 0, 0, 0], ["Sc", "2b", 0.5, 0, 0.4279], ["Sc", "4d", 0, 0.1275, 0.6711], ["Sc", "4e", 0.5, 0.197, 0.976], ["Mg", "4d", 0, 0.1607, 0.2824], ["Co", "2b", 0.5, 0, 0.7572]], "relaxed_in": "r²SCAN", "starting_structure": "a calculated one from the Alexandria database"}, "ground_state": {"method": "r²SCAN", "program": "dft", "energy_above_hull_meV_per_atom": 88, "magnetic_order": "ferromagnetic"}, "notes_on_the_results": {"notes": ["The anisotropy is not settled, since the spins' response to spin–orbit coupling could not be solved.", "The remaining notes are on the crystal's structure and ground state.", "The crystal's relaxation moved far from the starting structure."]}, "run_times": {"this_calculation": ["r²SCAN single point with force-theorem magnetic anisotropy, stopped by an error (9 atoms, 275 k-points, spin-polarised): 98 s on 16 vCPUs (AMD EPYC)."]}}